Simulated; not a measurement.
{"formula": "LaMg2Ga", "space_group": "Cmcm", "property": "plasma frequency and Fermi velocity", "method": {"name": "r²SCAN", "program": "The DFT code and BoltzTraP2 26.3.1", "known_error": "In our tests on 28 metals, its plasma frequencies missed the measured ones by 13% in the median and were mostly too high, most of all in the magnets Fe and FeSn, at 1.7 and 2.6 times the measured."}, "notes": ["BoltzTraP2 interpolated the bands from 1225 irreducible k-points. The sums over the Fermi surface are at 300 K, without spin–orbit coupling. The plasma frequency is Drude's, unscreened. All electrons are taken to have one mean free path λ, which isn't calculated. Correlations that make electrons heavier are left out."], "values": {"plasma_frequency_eV": 1.84, "rms_fermi_velocity_1e5_m_per_s": 3.43, "resistivity_times_mean_free_path_1e-16_ohm_m2": 54.1, "lowest_plasma_frequency_eV": 1.75, "highest_plasma_frequency_eV": 1.94, "resistivity_times_mean_free_path_along_best_axis_1e-16_ohm_m2": 49.6, "resistivity_times_mean_free_path_along_worst_axis_1e-16_ohm_m2": 57.8}, "structure": {"cell": {"a": 4.669, "b": 11.226, "c": 7.521}, "sites": [["La", "4c", 0, 0.0756, 0.25], ["Mg", "8f", 0, 0.3597, 0.0555], ["Ga", "4c", 0, 0.7898, 0.25]], "relaxed_in": "r²SCAN", "starting_structure": "a calculated one from the Alexandria database"}, "ground_state": {"method": "r²SCAN", "program": "dft", "energy_above_hull_meV_per_atom": 48, "magnetic_order": "none"}, "notes_on_the_results": {"notes": ["The plasma frequency is 1.94 eV along a, 1.81 along b and 1.75 along c, with a root mean square of 1.84. On their own k-mesh, these sums have 0.27 states per eV and atom at the Fermi level.", "The resistivity times λ is 49.6 × 10⁻¹⁶ Ω m² along a, 55.6 along b and 57.8 along c, with a harmonic mean of 54.1."]}, "run_times": {"this_property": ["r²SCAN single point with band energies (8 atoms, 240 k-points, bands at 78 k-points): 16 s on 4 vCPUs (AMD EPYC).", "r²SCAN single point with band energies, 6 runs (8 atoms, 240 k-points): from 11 s (bands at 192 k-points) to 22 s (bands at 1,225 k-points) on 16 vCPUs, summing to 93 s.", "BoltzTraP2, band interpolation and Boltzmann transport, 4 runs (8 atoms, 6 bands): from 2 s (78 irreducible k-points) to 8 s (1,225 irreducible k-points) on 4 vCPUs (Intel Xeon), summing to 16 s.", "Together these used 27 vCPU-minutes."]}}